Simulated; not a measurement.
{"formula": "HfPdAu", "space_group": "I4mm", "property": "orbital make-up of the electronic states", "method": {"name": "r²SCAN, with Löwdin's projections of the states", "program": "our DFT code", "known_error": "In our tests on 61 crystals, our DFT code and VASP agreed within 0.05 eV on a centre and 1 point on a share nine times in ten, but another choice of orbitals often changes a share by 10 to 60% of itself, and typically moves a centre by 0.1 eV, or by 0.3 for an early metal's d and 0.7 for a metal's p."}, "notes": ["Our DFT code projects the states on free atoms' orbitals, made orthogonal by Löwdin's method, and our own script averages over energy, so counts and shares are approximate.", "A shell's centre is the mean energy of the middle 80% of its filled states, over all its element's atoms, and its marks are the means around their 10% and 90% points. Its count includes its share of the bonds, so a formally empty shell has one too.", "Energies are from the Fermi level, and states are counted down to −12 eV, or −17 for Hf 5d. A shell may have gaps between its marks, so its centre is a mean and needn't be a level. Weight in a distant band can pull a mark far out, and the centre too.", "Densities of states are of both spins, and are converged to about 5%, except beside narrow peaks and in dips. Those at the Fermi level are averaged over about 0.1 eV, so beside a steep edge they take in its tail.", "The rest of the states lies in shells that aren't named, such as most elements' outer s, or in no orbital, as between the atoms. Most metals' empty p shells aren't projected on, so their neighbours' counts and shares take in part of that weight.", "These states are calculated without spin–orbit coupling, which would split Au 5d and Hf 5d."], "structure": {"cell": {"a": 3.486, "c": 8.656}, "sites": [["Hf", "2a", 0, 0, 0], ["Pd", "2a", 0, 0, 0.3412], ["Au", "2a", 0, 0, 0.668]], "relaxed_in": "r²SCAN", "starting_structure": "a calculated one from the Open Quantum Materials Database"}, "values": {"filled_shells": {"Hf 5d": {"electrons_per_atom": 3.0, "centre_eV": -3.07, "lower_mark_eV": -6.2, "upper_mark_eV": -0.6}, "Pd 4d": {"electrons_per_atom": 9.2, "centre_eV": -3.42, "lower_mark_eV": -5.6, "upper_mark_eV": -2.2}, "Au 5d": {"electrons_per_atom": 9.5, "centre_eV": -5.4, "lower_mark_eV": -6.4, "upper_mark_eV": -3.2}}, "states_at_the_fermi_level_per_eV_per_atom": 0.33, "mean_states_per_eV_per_atom_in_ranges_from_the_fermi_level": {"−1.5 to 0 eV": 0.44, "−0.3 to 0 eV": 0.32, "0 to 0.3 eV": 0.35, "0 to 1.5 eV": 0.38}, "shares_at_the_fermi_level_percent": {"Hf 5d": 52, "Pd 4d": 10, "Au 5d": 4, "the rest": 34}, "states_at_the_fermi_level_per_eV_per_atom_of_its_element": {"Hf 5d": 0.52, "Pd 4d": 0.098, "Au 5d": 0.039}}, "ground_state": {"method": "r²SCAN", "program": "our DFT code", "energy_above_hull_meV_per_atom": 0, "magnetic_order": "none"}, "notes_on_the_results": {"notes": ["Within 1.5 eV of the Fermi level the density of states, per eV and atom and averaged over about 0.1 eV, is highest (0.81) at the lower end of that range. Within 1.5 eV of the Fermi level it is lowest (0.23) at +0.60 eV."]}, "run_times": {"this_property": ["Our DFT code, r²SCAN single point with density of states (3 atoms, 11×11×11 k-mesh, 20×20×20 k-mesh for the density of states): 35 s on 4 vCPUs (AMD EPYC)."]}}